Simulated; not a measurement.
{"formula": "ZnIn2S4", "space_group": "P2/m", "property": "refractive index and optical absorption", "method": {"name": "r²SCAN+rVV10 by independent particles, moved to HSE06's gap, without excitons, local fields, phonons or spin–orbit coupling", "program": "dft", "known_error": "In our tests on 54 crystals with direct gaps over 1.2 eV, it missed the refractive index measured below the gap by 3% on average, while Abbe numbers were about a quarter too high, and absorption near the edge was often only half the measured."}, "notes": ["Local fields would lower the index and the absorption most for light polarised perpendicular to its layers. In our tests on four layered semiconductors, that index less the one within the layers was 0.2 to 0.6 too high, so a large birefringence may be half the real one, and a small one many times too small or of the wrong sign.", "The onsets share the error of HSE06's gap. In our tests on 150 semiconductors to which it gave 1 to 4 eV, HSE06 missed the measured gap by 0.3 eV on average, and was up to about 1 eV too narrow in ionic ones.", "The remaining notes are on the crystal's structure and ground state.", "The gap in r²SCAN+rVV10 is typically 20 to 30% too narrow, by our tests."], "structure": {"cell": {"a": 6.695, "b": 3.869, "c": 12.545, "beta": 100.07}, "sites": [["Zn", "2m", 0.2379, 0, 0.697], ["In", "1a", 0, 0, 0], ["In", "1e", 0.5, 0.5, 0], ["In", "2n", 0.278, 0.5, 0.3181], ["S", "2m", 0.1071, 0, 0.3802], ["S", "2m", 0.2956, 0, 0.8884], ["S", "2n", 0.2026, 0.5, 0.1123], ["S", "2n", 0.3566, 0.5, 0.627]], "relaxed_in": "r²SCAN+rVV10", "starting_structure": "a calculated one from the Alexandria database"}, "values": {"refractive_index_at_long_wavelengths": 2.42, "electronic_permittivity": 5.84, "refractive_index_at_589_nm": 2.56, "refractive_index_at_589_nm_by_polarisation": {"along b": 2.54, "at 22° from c": 2.56, "at 12° from a": 2.58}, "birefringence_at_long_wavelengths": 0.032, "birefringence_at_589_nm": 0.032, "abbe_number": null, "onset_of_direct_absorption_at_1_per_μm_eV": 2.69, "onset_above_band_gap_eV": 0.12, "onset_of_direct_absorption_at_10_per_μm_eV": 3.6, "direct_absorption_at_589_nm_per_μm": 0, "efficiency_of_an_ideal_solar_cell_0.5_μm_thick_by_direct_absorption_percent": 8.9}, "measured": ["Measured on ZnIn2S4 (phase not stated): electronic permittivity 6 (in the basal plane, 300 K, uniaxial (non-spinel) modification, infrared).", "Measured on ZnIn2S4 (layered): electronic permittivity 6 (in the basal plane, 300 K, infrared).", "Measured on ZnIn2S4 (R3m): refractive index 2.5 (single crystal, at 480 nm, interference fringes at 10 micrometre wavelength)."], "ground_state": {"method": "r²SCAN+rVV10", "program": "dft", "energy_above_hull_meV_per_atom": 14, "magnetic_order": "none"}, "notes_on_the_results": {"notes": ["Every transition is moved up by 0.58 eV, which makes the least direct gap 2.58 eV, as in HSE06. That is also its band gap, to within 0.02 eV.", "The transition across r²SCAN+rVV10's least direct gap, at Γ, is allowed: its Kane energy 2|p|²/m is 2.91 eV, as a mean over polarisations.", "Some polarisation reaches 1 per μm at 2.59 eV, and at 2.87 eV all of them do, a spread of 0.27 eV. The first polarisation lies nearly perpendicular to the ab plane and the last at 3° from a, 90° apart.", "Up to 10 eV, the mean ε₂, smoothed by 0.1 eV, has a peak of 11 at 5.6 eV.", "The mean index rises by 0.1515 from 656 to 486 nm, for an Abbe number of 10.3, which doesn't count, since the crystal absorbs at or near those wavelengths.", "Sunlight (AM1.5G) offers 5.4 mA/cm² above the band gap of 2.57 eV, of which a film 500 nm thick on a mirror, with no reflection at its front, absorbs 4.3. With only the radiative loss of a perfect absorber with that gap, a film's efficiency would be 8.9%.", "The remaining notes are on the crystal's structure and ground state.", "The crystal lies 14 meV per atom above another structure of this formula, one from the Materials Project in space group Fd-3m."]}, "run_times": {"this_property": ["HSE06 single point with band energies (14 atoms, 32 k-points, bands at 5 k-points): 26 s on 16 vCPUs (AMD EPYC).", "r²SCAN+rVV10 single point with independent-particle optics (14 atoms, 60 k-points, 30-point k-mesh for the optics, 122 bands, k·p interpolation between the k-points): 68 s on 4 vCPUs (Intel Xeon).", "r²SCAN+rVV10 single point with independent-particle optics (14 atoms, 60 k-points, 1 k-point for the optics, 24 empty bands): 46 s on 4 vCPUs (Intel Xeon).", "Together these used 15 vCPU-minutes."]}}